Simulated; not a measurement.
{"formula": "KAsOF4", "space_group": "P2_1/c", "property": "Seebeck coefficient against doping and temperature", "of": {"carriers": "electrons"}, "method": {"name": "Boltzmann equation at a constant relaxation time, on r²SCAN's bands with spin–orbit coupling", "program": "The DFT code and BoltzTraP2 26.3.1", "known_error": "In our only tests with gaps over 1 eV in r²SCAN, on three oxides and TiCoSb, whose gaps reach 2.2 eV, it fell short of all 14 measured coefficients, typically by a third. Our checks add no k-points between the lines that a note describes, so a value can occasionally be off by several times what they show, above all where many bands cross near an edge, as in a supercell."}, "notes": ["Each mass is that of one parabolic band with as many electrons and the same conductivity or Seebeck coefficient.", "The values without an axis are for grains of all orientations side by side. In so low a symmetry the axes are the conductivity's principal ones, which are found anew at each doping and temperature.", "While one sign of carrier conducts, the coefficient depends on how the relaxation time changes with energy, and not on its length. The second set of values has scattering in proportion to the density of states, which in doped crystals missed measurements by more, nearly always falling short, and sometimes had the wrong sign.", "The highest power factor is sought among the dopings of 10¹⁷ to 10²¹ per cm³ that give the coefficient the carriers' own sign, and leave the Fermi level within 0.5 eV of the gap.", "Doping only moves the Fermi level in the static crystal's bands, which is crude at 10²¹ per cm³. Phonon drag and polarons are left out, and whether the crystal can be so doped or so heated isn't calculated.", "The remaining notes are on the crystal's structure and ground state.", "The gap of a halide in r²SCAN is typically 25 to 35% too narrow, by our tests."], "values": {"net_doping_per_cm3": [1e+18, 1e+19, 1e+20, 1e+21], "seebeck_coefficient_microvolt_per_K": {"300 K": [-470, -275, -107, -26], "600 K": [-560, -363, -177, -50], "900 K": [-613, -415, -223, -70]}, "seebeck_coefficient_with_scattering_by_density_of_states_microvolt_per_K": {"300 K": [-422, -229, -72, -3], "600 K": [-508, -312, -129, -8], "900 K": [-557, -360, -169, -17]}, "seebeck_coefficient_by_axis_microvolt_per_K": {"best conducting": {"300 K": [-470, -275, -108, -27], "600 K": [-560, -362, -176, -48], "900 K": [-610, -412, -220, null]}, "second": {"300 K": [-470, -275, -107, -26], "600 K": [-561, -364, -178, -53], "900 K": [-616, -418, -227, null]}, "third": {"300 K": [-469, -274, -106, -25], "600 K": [-560, -363, -177, -48], "900 K": [-612, -415, -223, -68]}}, "conductivity_over_relaxation_time_1e18_per_ohm_m_s": {"300 K": [0.033, 0.33, 3.1, 22], "600 K": [0.031, 0.31, 3.0, 21], "900 K": [0.028, 0.28, 2.7, 20]}, "conductivity_over_relaxation_time_by_axis_1e18_per_ohm_m_s": {"best conducting": {"300 K": [0.037, 0.37, 3.5, 23], "600 K": [0.035, 0.35, 3.3, 23], "900 K": [0.032, 0.32, 3.0, 21]}, "second": {"300 K": [0.033, 0.33, 3.1, 23], "600 K": [0.031, 0.31, 3.0, 23], "900 K": [0.029, 0.29, 2.8, 21]}, "third": {"300 K": [0.028, 0.28, 2.7, 19], "600 K": [0.026, 0.26, 2.5, 18], "900 K": [0.024, 0.24, 2.3, 17]}}, "fermi_level_above_the_conduction_band_bottom_eV": {"300 K": [-0.08, -0.01, 0.08, 0.37], "600 K": [-0.21, -0.09, 0.06, 0.36], "900 K": [-0.36, -0.18, 0.01, 0.34]}, "conductivity_mass_in_electron_masses": {"300 K": [0.86, 0.86, 0.9, 1.3], "600 K": [0.92, 0.92, 0.95, 1.3], "900 K": [1.0, 1.0, 1.0, 1.4]}, "seebeck_mass_in_electron_masses": {"300 K": [0.83, 0.83, 0.84, 0.85], "600 K": [0.84, 0.84, 0.84, 0.83], "900 K": [0.84, 0.84, 0.84, 0.79]}, "highest_power_factor_over_relaxation_time_1e10_W_per_m_K2_s": {"300 K": 3.7, "600 K": 9.5, "900 K": 15}, "doping_at_that_power_factor_per_cm3": {"300 K": 7e+19, "600 K": 2e+20, "900 K": 2e+20}, "seebeck_coefficient_at_that_power_factor_microvolt_per_K": {"300 K": -131, "600 K": -147, "900 K": -156}, "gap_of_these_bands_eV": 5.0}, "structure": {"cell": {"a": 5.148, "b": 5.732, "c": 14.287, "beta": 109.79}, "sites": [["K", "4e", 0.1566, 0.1315, 0.1504], ["As", "4e", 0.4808, 0.1207, 0.418], ["O", "4e", 0.3111, 0.1112, 0.5088], ["F", "4e", 0.2455, 0.5789, 0.8367], ["F", "4e", 0.2845, 0.6585, 0.52], ["F", "4e", 0.2681, 0.157, 0.8481], ["F", "4e", 0.3426, 0.6116, 0.1684]], "relaxed_in": "r²SCAN", "starting_structure": "a measured one from the Crystallography Open Database"}, "ground_state": {"method": "r²SCAN", "program": "dft", "energy_above_hull_meV_per_atom": 0, "magnetic_order": "none"}, "notes_on_the_results": {"notes": ["The bands have a gap of 5.00 eV, against a gap of 5.00 eV without spin–orbit coupling.", "The sums count the calculated bands' states within 1.2 eV of the band edges, with BoltzTraP2's limit on the Fermi function's argument (fd._FD_XMAX) set to 60. For the second set, our script finds the mean squared velocity at each energy in bins of 0.005 meV, on up to eight randomly shifted k-meshes.", "BoltzTraP2 interpolated the bands from 522 k-points that symmetry leaves distinct, and misses further points near the edges by about 1 meV. The crystal's lattice planes lie up to 13.4 Å apart, so each k-point near a band edge was put on a line of 16 across the zone, at right angles to those planes. As a check, the sums were repeated with lines of half as many, and with a Fourier series that is smoother from one line to the next, each time with other random shifts. That changes the given tables of Seebeck coefficients and conductivities by 5% or less, with a coefficient's size taken as at least 86 μV/K and at most 500. Any that it changes by over 5%, or doesn't give, is null, as is an axis's coefficient wherever its conductivity is. So is any mass or power factor that rests on one, or itself changes by over 10%, or whose best doping isn't settled."]}, "run_times": {"this_property": ["r²SCAN+SOC single point with band energies, 3 runs (28 atoms, 24 k-points): from 34 s (bands at 17 k-points) to 1.7 min (bands at 33 k-points) on 16 vCPUs, summing to 3.7 min.", "r²SCAN+SOC single point with band energies, 3 runs (28 atoms, 24 k-points): from 1.8 min (bands at 146 k-points) to 5.6 min (bands at 145 k-points) on 16 vCPUs (Intel Xeon), summing to 13 min.", "BoltzTraP2, band interpolation and Boltzmann transport, 3 runs (28 atoms, 8 bands): from 21 s (266 irreducible k-points) to 29 s (522 irreducible k-points) on 4 vCPUs (AMD EPYC), summing to 78 s.", "Together these used 4.5 vCPU-hours."]}}